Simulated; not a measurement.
{"formula": "SrPdBi", "space_group": "I4_1md", "property": "electric field gradients and quadrupole couplings", "method": {"name": "r²SCAN+rVV10", "program": "our DFT code", "known_error": "In our tests on 74 crystals, 83 quadrupole couplings of various elements lay typically 10% from the measured ones, and within 25% four times in five, though small ones can be far off."}, "notes": ["The gradients are for atoms at rest. Vzz is the tensor's principal value of largest size. A coupling is the size of eQVzz/h, for the isotope's tabulated quadrupole moment Q (Stone, IAEA, INDC(NDS)-0833, 2021, and for Bi arXiv:2503.19488). The gradients are calculated with harder PAW data than usual, which can change the gradients at elements other than Bi by about a tenth.", "Spin–orbit coupling is left out, which can move the gradients at and beside Bi. In our tests it moved some heavy elements' by next to nothing, and Bi's in Bi₂Se₃ by over half.", "The gradient at Pd is what is left of large parts that cancel. In our repeats of gradients over 0.3 × 10²¹ V/m² that passed our other checks, our DFT code's and VASP's sizes differed by over a quarter at 3 of 36 sites of Pd and 12 of 55 of Pt."], "caution": "Some of these results are doubtful; see the notes after them.", "values": {"sites": {"Sr": {"Vzz_1e21_V_per_m2": -1.26, "asymmetry": 0.31, "isotope": "87Sr", "quadrupole_coupling_size_MHz": 9.31, "highest_NQR_line_MHz": 1.54}, "Pd": {"Vzz_1e21_V_per_m2": 8.36, "asymmetry": 0.04, "isotope": "105Pd", "quadrupole_coupling_size_MHz": 133, "highest_NQR_line_MHz": 40.0}, "Bi": {"Vzz_1e21_V_per_m2": 4.35, "asymmetry": 0.91, "Vzz_axis": "at right angles to c", "isotope": "209Bi", "quadrupole_coupling_size_MHz": 44.4, "highest_NQR_line_MHz": 6.88}}}, "structure": {"cell": {"a": 4.556, "c": 16.395}, "sites": [["Sr", "4a", 0, 0, 0], ["Pd", "4a", 0, 0, 0.421], ["Bi", "4a", 0, 0, 0.5845]], "relaxed_in": "r²SCAN+rVV10", "starting_structure": "a calculated one from the Alexandria database"}, "ground_state": {"method": "r²SCAN+rVV10", "program": "our DFT code", "energy_above_hull_meV_per_atom": 30, "magnetic_order": "none"}, "notes_on_the_results": {"notes": ["At Bi, a coarser mesh of k-points changes the gradient by 6%.", "By Löwdin's projections, Bi's p orbital along the axis of Vzz holds 1.19 electrons, and the two across it 1.24 each on average. These counts move charge from anions to cations, so they compare only between sites with like neighbours, and to about 0.03 electron. In our tests an imbalance of under 0.2 electron followed the gradient poorly.", "At Sr and Pd, a coarser mesh of k-points may change the gradient by up to a quarter, or by 0.04 × 10²¹ V/m² where it is small.", "Where the asymmetry is near 1, Vzz's sign and axis say little.", "The remaining notes are on the crystal's structure and ground state.", "The crystal lies 30 meV per atom above another structure of this formula, one built by analogy with a form of CaPdBi, in space group Pnma."]}, "run_times": {"this_property": ["Our DFT code, r²SCAN+rVV10 single point with electric field gradients (6 atoms, 2,352 k-points, 800 eV cutoff): 71 s on 16 vCPUs (Intel Xeon).", "Our DFT code, r²SCAN+rVV10 single point with electric field gradients (6 atoms, 1,125 k-points, 800 eV cutoff): 60 s on 4 vCPUs (AMD EPYC).", "Our DFT code, r²SCAN+rVV10 single point (6 atoms, 512 k-points): 35 s on 4 vCPUs (Intel Xeon).", "Together these used 25 vCPU-minutes."]}}